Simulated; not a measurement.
{"formula": "Ba(PF6)2", "space_group": "P1", "property": "refractive index and optical absorption", "method": {"name": "r²SCAN+rVV10 by independent particles, moved to HSE06's gap, without excitons, local fields, phonons or spin–orbit coupling", "program": "dft", "known_error": "In our tests on 54 crystals with direct gaps over 1.2 eV, it missed the refractive index measured below the gap by 3% on average, while Abbe numbers were about a quarter too high, and absorption near the edge was often only half the measured."}, "notes": ["Local fields would lower the index and the absorption most for light polarised perpendicular to its layers. In our tests on four layered semiconductors, that index less the one within the layers was 0.2 to 0.6 too high, so a large birefringence may be half the real one, and a small one many times too small or of the wrong sign.", "The onsets rest on HSE06's gap, which is too narrow in such halides, and leave out excitons, which lower a real edge and so take back part of that error. In our tests on five, that gap lay from 1.5 eV under the measured edge of absorption to 0.3 above it.", "The remaining notes are on the crystal's structure and ground state.", "The gap of a halide in r²SCAN+rVV10 is typically 25 to 35% too narrow, by our tests."], "caution": "The crystal's structure or ground state is in some doubt; see the notes after the results.", "values": {"refractive_index_at_long_wavelengths": 1.41, "electronic_permittivity": 1.98, "refractive_index_at_589_nm": 1.41, "birefringence_at_long_wavelengths": 0.006, "birefringence_at_589_nm": 0.006, "abbe_number": 130, "onset_of_direct_absorption_at_1_per_μm_eV": 10.73, "onset_above_band_gap_eV": 0.69, "onset_of_direct_absorption_at_10_per_μm_eV": 11.13, "direct_absorption_at_589_nm_per_μm": 0, "efficiency_of_an_ideal_solar_cell_0.5_μm_thick_by_direct_absorption_percent": 0.0}, "structure": {"cell": {"a": 4.882, "b": 5.212, "c": 9.228, "alpha": 76.11, "beta": 74.83, "gamma": 61.99}, "sites": [["Ba", "1a", 0, 0, 0], ["P", "1a", 0.3052, 0.31, 0.2643], ["P", "1a", 0.3079, 0.4551, 0.7344], ["F", "1a", -0.031, 0.5045, 0.206], ["F", "1a", 0.0322, 0.5308, 0.8964], ["F", "1a", 0.0827, 0.7476, 0.6496], ["F", "1a", 0.1663, 0.1443, 0.4027], ["F", "1a", 0.2491, 0.5617, 0.3493], ["F", "1a", 0.1457, 0.2701, 0.7053], ["F", "1a", 0.459, 0.6256, 0.7912], ["F", "1a", 0.3771, 1.0622, 0.1544], ["F", "1a", 0.4601, 0.4747, 0.1029], ["F", "1a", 0.5193, 0.1521, 0.8441], ["F", "1a", 0.5766, 0.3668, 0.5955], ["F", "1a", 0.6604, 0.1162, 0.2947]], "relaxed_in": "r²SCAN+rVV10", "starting_structure": "a guess, made by putting other elements into another crystal's structure, and relaxing or resizing it with learned potentials"}, "ground_state": {"method": "r²SCAN+rVV10", "program": "dft", "energy_above_hull_meV_per_atom": 0, "magnetic_order": "none"}, "notes_on_the_results": {"notes": ["Every transition is moved up by 1.56 eV, which makes the least direct gap 10.07 eV, as in HSE06. The band gap in HSE06 is 10.04 eV, and without phonons nothing is absorbed between the two.", "The transition across r²SCAN+rVV10's least direct gap, at Γ, is forbidden or nearly so: its Kane energy 2|p|²/m is under 0.01 eV. The first transition at that point whose mean Kane energy is 1 eV or more lies 0.68 eV higher.", "Direct absorption that is under 1 per μm, but can still matter in a thick piece, begins at the least direct gap of 10.07 eV.", "Some polarisation reaches 1 per μm at 10.58 eV, and at 10.90 eV all of them do, a spread of 0.33 eV. The first polarisation lies at 28° from c and the last nearly perpendicular to the ac plane, 81° apart.", "Up to 17 eV, the mean ε₂, smoothed by 0.1 eV, has peaks of 1.9 at 12.9 eV and 1.2 at 15.1 eV.", "The remaining notes are on the crystal's structure and ground state.", "The crystal's relaxation moved far from the starting structure.", "Learned potentials relaxed some other structures of this formula and put them higher, and DFT didn't calculate them, so one may still be lower."]}, "run_times": {"this_property": ["HSE06 single point with band energies (15 atoms, 24 k-points, bands at 4 k-points): 13 s on 16 vCPUs (AMD EPYC).", "r²SCAN+rVV10 single point with independent-particle optics (15 atoms, 96 k-points, 113 bands, k·p interpolation between the k-points): 38 s on 16 vCPUs (AMD EPYC).", "r²SCAN+rVV10 single point with independent-particle optics (15 atoms, 96 k-points, 1 k-point for the optics, 44 empty bands): 26 s on 16 vCPUs (AMD EPYC).", "Together these used 21 vCPU-minutes."]}}